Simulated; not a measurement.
{"formula": "LaMn3Si2", "space_group": "C2/m", "property": "relaxed structure and formation energy", "method": {"name": "r²SCAN", "program": "dft", "known_error": "On magnetic metals in our tests, it missed measured formation enthalpies by 0.08 eV per atom and volumes by 2% on average. Its competing phases and elements may have used any of our builds. Put on one zero, their energies agreed within 0.13 meV per atom in nine of ten, but about one magnetic run in fifty ended in another state."}, "notes": ["The hull is built from a list of measured and predicted phases of these elements, in the same method. Most of those were relaxed by a learned potential and then loosely by DFT, which in a few left the potential's cell as it was.", "In our tests the cohesive energies of 22 transition metals missed by 0.4 eV per atom on average, and a compound carries its elements' errors in proportion.", "The states at the Fermi level are averaged over about 0.1 eV.", "A label such as Mn1 counts that element's sites, in the structure's order.", "The formation energy is relative to double hcp La, antiferromagnetic δ-Mn (lower in r²SCAN than its usual form) and diamond Si.", "Our list of phases has no other structure of this formula, so none was compared.", "r²SCAN can give a metal moments that are too large, or that the real one lacks, and can choose the wrong order.", "r²SCAN's large moments on Mn made several metals' volumes over 5% too large in our tests."], "structure": {"cell": {"a": 15.463, "b": 4.052, "c": 7.628, "beta": 115}, "sites": [["La", "4i", 0.152, 0, 0.0656], ["Mn", "4i", 0.0369, 0, 0.372], ["Mn", "4i", 0.3176, 0, 0.548], ["Mn", "4i", 0.4127, 0, 0.3383], ["Si", "4i", 0.1906, 0, 0.6747], ["Si", "4i", 0.4792, 0, 0.8274]], "relaxed_in": "r²SCAN", "before_relaxation": {"source": "a calculated one from the Alexandria database", "space_group": "C2/m", "cell": {"a": 15.089, "b": 3.896, "c": 7.3, "beta": 114.31}, "sites": [["La", "4i", 0.1466, 0, 0.0615], ["Mn", "4i", 0.0422, 0, 0.3944], ["Mn", "4i", 0.3144, 0, 0.5383], ["Mn", "4i", 0.4205, 0, 0.3771], ["Si", "4i", 0.1934, 0, 0.6739], ["Si", "4i", 0.4787, 0, 0.8084]]}}, "values": {"formation_energy_eV_per_atom": -0.488, "energy_above_hull_meV_per_atom": 38, "cohesive_energy_eV_per_atom": 4.31, "band_gap_eV": 0.0, "states_at_fermi_level_per_eV_per_atom": 0.67, "unenhanced_sommerfeld_coefficient_mJ_per_K2_per_mol_of_atoms": 1.58, "density_g_per_cm3": 5.52, "volume_Å3_per_atom": 18.05, "magnetic_order": "antiferromagnetic", "kind_of_order_is_decided_in_this_method": true, "net_moment_μB_per_formula_unit": 0.0, "dimensions_of_bonding": 3, "is_polar": false, "nearest_neighbours_Å": {"Si–Si": 2.43, "Mn–Si": 2.48, "La–Si": 3.14}, "neighbours": {"La": "7 Si at 3.14 to 3.28 Å and 8 Mn at 3.38 to 3.67 Å", "Mn1": "3 Si (2 at 2.48 and 1 at 2.52 Å), 7 Mn at 2.65 to 2.89 Å and 2 La at 3.38 and 3.49 Å [1 more Si at 3.38 Å]", "Mn2": "4 Si (1 at 2.51, 1 at 2.53 and 2 at 2.61 Å), 5 Mn (1 at 2.59, 2 at 2.78 and 2 at 2.89 Å) and 3 La (2 at 3.44 and 1 at 3.48 Å)", "Mn3": "3 Si (1 at 2.49 and 2 at 2.56 Å), 6 Mn at 2.59 to 2.85 Å and 3 La (2 at 3.46 and 1 at 3.67 Å) [1 more Si at 3.43 Å]", "Si1": "6 Mn at 2.52 to 2.61 Å and 3 La (2 at 3.14 and 1 at 3.28 Å)", "Si2": "1 Si at 2.43 Å, 4 Mn (2 at 2.48, 1 at 2.49 and 1 at 2.51 Å) and 4 La (2 at 3.21 and 2 at 3.23 Å)"}, "lowest_mixture_of_other_formulas": [{"formula": "LaMn2Si2", "space_group": "I4/mmm", "share_of_atoms": 0.833, "formation_energy_eV_per_atom": -0.631, "structure_is_from": "the Materials Project"}, {"formula": "Mn", "share_of_atoms": 0.167}], "energy_above_that_mixture_meV_per_atom": 38}, "notes_on_the_results": {"notes": ["DFT reaches this structure both by itself and after a learned potential has taken the relaxation's first steps. No distortion of lower symmetry was looked for, except any that an order of spins or orbitals brings, so the crystal may be unstable against one."]}, "run_times": {"relaxation_and_ground_state": ["The learned potential PET-OMat, first guess at the structure, which DFT may not use (12 atoms): 13 s on 4 vCPUs (AMD EPYC).", "r²SCAN single point, 2 runs (12 atoms, 48 k-points, spin-polarised): 20 to 23 s each on 4 vCPUs (AMD EPYC).", "r²SCAN single point, 50 runs (spin-polarised): from 7 s (12 atoms, 192 k-points, light settings) to 51 s (24 atoms, 96 k-points, light settings) on 16 vCPUs, summing to 17 min.", "r²SCAN relaxation, 6 runs (spin-polarised): from 23 s (12 atoms, 80 k-points, 8 steps) to 94 s (24 atoms, 120 k-points, 8 steps) on 16 vCPUs, summing to 4.5 min.", "r²SCAN single point with band energies (12 atoms, 432 k-points, bands at 282 k-points, spin-polarised): 71 s on 16 vCPUs (AMD EPYC).", "Together these used 6.1 vCPU-hours."]}}